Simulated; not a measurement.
{"formula": "ZrMnFe", "space_group": "Amm2", "property": "magnetic moments under pressure", "method": {"name": "r²SCAN, from cells of slightly less and more volume with the shape and atoms relaxed, at 0 K", "program": "dft", "known_error": "In our tests of r²SCAN on three strongly magnetic metals, the net moment's fall with pressure was within 12% of the measured one in two of them, but three times too small in YFe₂, and in 29 crystals whose d ln m/d ln V was 1 or more, another meta-GGA found no magnetic order in half, and typically differed by a factor of two in the rest."}, "notes": ["r²SCAN can give V, Cr or Mn moments that are too large, or that the real metal lacks, and may then make it far too soft. In one test, on ten metals in which a third or more of the atoms were of those elements and had at least 1 μB, three bulk moduli were 24 to 43% below the measured ones, and the rest within 18%.", "The remaining notes are on the crystal's structure and ground state.", "r²SCAN puts the magnetic metals Cr, Fe and Co too low in energy beside many of their compounds, so one that has been made can seem unstable, most of all where that element is among its competing phases.", "r²SCAN can give a metal moments that are too large, or that the real one lacks, and can choose the wrong order.", "r²SCAN's large moments on Mn made several metals' volumes over 5% too large in our tests."], "caution": "The crystal's structure or ground state is in some doubt; see the notes after the results.", "structure": {"cell": {"a": 8.276, "b": 5.062, "c": 8.956}, "sites": [["Zr", "4c", 0.1929, 0, 0], ["Zr", "4c", 0.3164, 0, 0.3341], ["Mn", "2a", 0, 0, 0.4936], ["Mn", "2b", 0.5, 0, 0.8351], ["Mn", "4d", 0, 0.2485, 0.2452], ["Fe", "4c", 0.254, 0, 0.665], ["Fe", "4e", 0.5, 0.249, 0.5851]], "relaxed_in": "r²SCAN", "starting_structure": "a calculated one from the Materials Project"}, "values": {"log_moment_slope_with_log_volume": 1.32, "hydrostatic_bulk_modulus_GPa": 106}, "ground_state": {"method": "r²SCAN", "program": "dft", "energy_above_hull_meV_per_atom": 43, "magnetic_order": "ferrimagnetic"}, "notes_on_the_results": {"notes": ["With 2% less and more volume (steps of 0.02 in ln V), and the shape and atoms relaxed, in the same magnetic order, the pressure changes by +2.21 and −2.04 GPa, which is a bulk modulus of 106 GPa. Each 1% of volume changes a by 0.33%, b by 0.33% and c by 0.34%.", "The integral of the spin density's size, which is 2.33 μB per atom, changes by −2.70% when squeezed and by +2.58% when stretched, so d ln m/d ln V is 1.32. The net moment changes by −0.033 and +0.029 μB per formula unit.", "The remaining notes are on the crystal's structure and ground state.", "In its magnetic order, a distortion strains the crystal by up to 1.0% and shifts atoms by up to 0.05 Å, which is averaged out in the structure that is given."]}, "run_times": {"this_property": ["r²SCAN relaxation in a fixed cell, 7 runs (12 atoms, 480 k-points, spin-polarised): from 56 s (2 steps) to 6.7 min (5 steps) on 16 vCPUs, summing to 18 min."]}}